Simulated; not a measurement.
{"formula": "Ga4Se3S", "space_group": "P6_3mc", "property": "point defect", "of": {"defect": "Se vacancy", "site": ["Se", "2a", 0, 0, 0.3597]}, "method": {"name": "r²SCAN+rVV10 supercell at one k-point, searched from several starting structures in PBEsol, corrected for its size, and set against HSE06's band edges", "program": "VASP 6.6.1, with our DFT code for the band edges and the permittivity, and pydefect 0.10.1 for the correction", "known_error": "Seven anion vacancies' levels were 0.6 eV from measured ones on average; formation energies were 0.5 eV off for Schottky and Frenkel pairs, nearly all in halides, and a like calculation of neutral oxygen vacancies was 0.8 eV off."}, "notes": ["Charges from +2 to −2 were calculated, in a supercell of 144 atoms whose images lie 11.1 Å apart. There, at one mean-value k-point, away from Γ, VASP relaxed 16 defect structures with PBEsol, and then, with r²SCAN+rVV10, the best at each charge that the defect held. A relaxation stops, often at its first step in the second functional, once it is predicted to gain under 4 meV more in the first or 8 meV in the second, and that gain is counted. One that runs out of steps may have up to 50 meV left. The size correction (after Kumagai and Oba) uses a static permittivity taken as 5.9 to 10.2 by axis. In our DFT code's perturbation theory with r²SCAN a polar vibration is too near zero in frequency to fix the permittivity, and that vibration is taken as real and very soft. Of three sites it is on the one that is lowest at a charge of 0, by 0.00 and 0.01 eV in PBEsol. Its other charges were started only there, and on another site its levels may differ.", "The remaining notes are on the crystal's structure and ground state.", "The gap in r²SCAN+rVV10 is typically 20 to 30% too narrow, by our tests."], "caution": "Some of these results are doubtful; see the notes after them.", "structure": {"cell": {"a": 3.712, "c": 31.907}, "sites": [["Ga", "2a", 0, 0, 0], ["Ga", "2a", 0, 0, 0.0763], ["Ga", "2b", "1/3", "2/3", 0.2467], ["Ga", "2b", "1/3", "2/3", 0.3228], ["Se", "2a", 0, 0, 0.2098], ["Se", "2a", 0, 0, 0.3597], ["Se", "2b", "1/3", "2/3", 0.9632], ["S", "2b", "1/3", "2/3", 0.108]], "relaxed_in": "r²SCAN+rVV10", "starting_structure": "a calculated one, made by putting other elements into a structure from the Materials Project or the Crystallography Open Database and relaxing it with the learned potential PET-OMat"}, "values": {"host_band_gap_eV": 1.98, "stable_charges": [0, -1, -2], "transition_levels": [{"charges": "0/-1", "above_valence_band_eV": 1.25, "below_conduction_band_eV": 0.73}, {"charges": "-1/-2", "above_valence_band_eV": 1.47, "below_conduction_band_eV": 0.51}], "formation_energy_with_fermi_level_at_valence_band_top_eV": {"0": 1.52, "-1": 2.77, "-2": 4.24}, "formation_energy_with_fermi_level_in_mid_gap_eV": 1.52, "growth_for_these_energies": {"favours_the_defect": "most", "chemical_potentials_from_elements_at_0_K_eV": {"Se": -1.35}, "in_equilibrium_with": ["the phases into which the crystal would decompose, in its place", "elemental Ga", "solid GaSe from the Materials Project"]}, "opposite_growth": {"chemical_potentials_from_elements_at_0_K_eV": {"Se": -0.79}, "in_equilibrium_with": ["the phases into which the crystal would decompose, in its place", "solid GaS from the Materials Project", "solid GaSe from the Materials Project", "solid Ga₂S₃ from the Materials Project"], "adds_to_formation_energy_eV": 0.57}, "unpaired_electrons": {"0": 0, "-1": 1, "-2": 0}, "capture_of_a_carrier": {"charge_before": -1, "captures": "hole", "zero_phonon_line_eV": 1.25, "relaxation_energy_eV": 0.4, "mean_phonon_energy_meV": 19, "huang_rhys_factor": 20.6, "classical_barrier_to_nonradiative_capture_eV": 0.46, "emission_peak_if_radiative_eV": 0.85, "emission_width_at_300_K_eV": 0.35}}, "ground_state": {"method": "r²SCAN+rVV10", "program": "our DFT code", "energy_above_hull_meV_per_atom": 8, "magnetic_order": "none"}, "notes_on_the_results": {"notes": ["Aligned by the mean electrostatic potential, HSE06's valence-band top lies 0.21 eV below r²SCAN+rVV10's, and its conduction-band bottom 0.25 eV above r²SCAN+rVV10's, whose gap is 1.53 eV with the supercell's settings. Unless it is said below, a deep level stays put while those edges move, so its depth changes by that edge's shift.", "At a charge of 0, its 3 nearest Ga (at first 2.45 Å away) move about 0.3 Å inwards. At a charge of −1, with one unpaired electron and 49% of the atoms' spin on three Ga, its 3 nearest Ga (at first 2.45 Å away) move by 0.3 to 0.6 Å inwards. At a charge of −2, its 3 nearest Ga (at first 2.45 Å away) move by 0.2 to 0.8 Å inwards.", "These energies put the crystal 8 meV per atom above its competing phases of other formulas, which is within the functional's error, so it is taken as level with them, which narrows the chemical potentials' range or fixes them.", "At a charge of −1 the defect can capture a hole from the valence-band top, which frees 1.25 eV. The atoms then move, by 5.1 amu^½ Å in mass-weighted distance, and give 0.40 eV to phonons, so the emission peaks at 0.85 eV. Of that relaxation, 0.05 eV is the correction for the cell's size, mostly for the ions' polarisation beyond it. The motion and its forces are only those within the cell. By the forces that set off that motion, the phonons' mean energy is 19 meV, and so the Huang–Rhys factor is 21. That makes the band 0.21 eV wide at half its height in the cold, and 0.35 eV at 300 K. The two states' parabolas cross 0.46 eV up, which is the classical barrier to capture without light. Any error in HSE06's gap passes into these energies. Stiff modes rule the phonons' mean energy, so the Huang–Rhys factor is a lower bound. In our tests in GaN, this method's emission peaks were 0.15 to 0.9 eV too low.", "The charge −1 is stable by only 0.11 eV, which is within this method's error, so it may not be stable at all."]}, "run_times": {"this_property": ["Our DFT code, r²SCAN single point, 2 runs (16 atoms): 29 s (36 k-points) and 29 s (200 k-points) on 4 vCPUs (AMD EPYC).", "Our DFT code, r²SCAN single point with band energies, 4 runs (16 atoms): from 13 s (64 k-points, bands at 4 k-points) to 38 s (36 k-points, bands at 42 k-points) on 4 vCPUs, summing to 99 s.", "Our DFT code, HSE06 single point with band energies (16 atoms, 36 k-points, bands at 1 k-point): 1.7 min on 16 vCPUs (Intel Xeon).", "Our DFT code, r²SCAN DFPT Γ-point phonons, permittivity and Born charges with their ground state (16 atoms, 64 k-points, 200-point k-mesh for the density and further k-points of its own for the field's response): 5.1 min on 4 vCPUs (AMD EPYC 9R45).", "pydefect, finite-size charge corrections, 14 runs: 2 to 4 s each on 4 vCPUs, summing to 42 s.", "Its runs, timed or not, include those on the perfect crystal, and any on an element, but not those behind its hull of competing phases."]}}